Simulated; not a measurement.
{"property": "XPS core-level shifts at a defect", "host": "silicon", "formula": "Si", "space_group": "Fd-3m", "defect": "N on a site of Si next to an interstitial C", "symbol": "N_Si–C_i(+1)", "charge": 1, "series": ["Core-level shifts of C in silicon", "Core-level shifts of N in silicon"], "method": "Every value is calculated by DFT, and not measured, in the plane-wave PAW program VASP 6.6.1. The cell has 216 sites, on a lattice from r²SCAN in our DFT code, with one mean-value k-point, a cutoff of 410 eV and the PAW files C, N and Si_GW. The start is the lowest state of this charge in an earlier search of many sites, shapes and spins, in r²SCAN and HSE06. Its relaxation is in the meta-GGA r²SCAN, as a closed shell. That state's bonds, charges and core levels are used to choose at most three atoms, within 5.5 Å of the defect. On that structure, r²SCAN, the screened hybrid HSE06 and the GGA PBEsol give each one's binding energy as the difference of two total energies (ΔSCF), without and with a whole core hole. Its electron leaves the cell, the valence electrons relax, and the atoms and the other core electrons are held. The hole has no spin, and there is no spin–orbit coupling. Such an energy holds a constant of the PAW file, so only its shift is given, from a reference in the same supercell. Our own code aligns each cell with the perfect one by its far atoms' core levels, and takes out the potential of a charged defect's images, as Kumagai and Oba's point charges (Phys. Rev. B 89, 195205) in the crystal's calculated static permittivity. The warm-ups start from neutral atoms' density, which in a charged cell draws a harmless warning from VASP's mixer (BRMIX).", "definitions": "A positive shift is to a higher binding energy. It's that between two peaks of one sample, with one Fermi level, in the limit of few defects. A defect that moves the Fermi level also moves all the peaks together, which isn't counted. A charged defect's own potential is counted, with no screening by free carriers or by a nearby defect of the other sign. The initial-state part is from the Kohn–Sham core level in the ground state, and the screening part is the rest, which is negative where the electrons screen the hole better than at the reference. The final state is the one that an SCF with a closed shell reached, and there are no satellites, widths or intensities. Few atoms lie beside a dilute defect, so a shift doesn't show that its peak could be seen. A small v is a vacancy.", "lab_check": "This method missed its lab check, whose mark was a mean miss of 25%. On 36 shifts of a host's atom with one or two known bonds changed, r²SCAN's mean miss was 0.63 eV, or 56% of the measured shifts' mean size (59% in HSE06 and 52% in PBEsol). Of the 34 that were measured at 0.3 eV or more, it gave 33 the right sign and 1 almost no shift, but it gave the smaller shift of Si–H in silicon the wrong sign. All are lines of O, C, Si, Ge or As, so no metal's line was checked, and none was measured at a lone defect in a bulk crystal. They are of the same bond at a surface, at an interface or in a film, where its strain, screening and charge differ. Our shift was too large in 13 of the 14 where our defect was charged (mostly O–H), and too small in 15 of the 22 where it was neutral. On 6 shifts between two forms of a guest, mostly in heavily doped or implanted samples, r²SCAN's mean miss was 2.55 eV (89%), with every sign right. Most of that miss is from two shifts in SiO₂ between forms of opposite charge, which it made about 2.5 times too large.", "known_error": "In our tests in r²SCAN, a cell about twice as large moved 35 shifts at 16 charged defects by a mean 0.02 eV (1.5% of their mean size) and at most 0.08, and 12 shifts at 6 neutral ones by a mean 0.04 eV (6%) and at most 0.15, at a deep defect in silicon. A cutoff of 600 eV with harder PAW files for the light elements moved 20 shifts by a mean 0.01 eV (0.7%). Like atoms' core levels in the perfect cells differ by up to 0.04 eV, and mostly by under 0.01, so a shift of under 0.1 eV means little. Searching 61 defects again, with three times the random moves, found a lower state at 7 of their 183 stable charges (4%).", "notes": ["With one k-point, atoms that should be alike beside a deep defect in silicon can differ in their places and shifts, and the most shifted of them is the one given. ", "In our tests on a few gas molecules, the frozen core of this PAW file for Si made Si 2p shifts about 10% larger than all-electron ΔSCF's in PySCF with bonds to F or Cl, and about 20% with bonds to O."], "lines": [{"line": "C 1s", "atom": "C1", "which": "the defect's own C", "neighbours_in_r²SCAN": "4 Si at 1.86 to 2.04 Å", "against": "the line of C_Si(0) in the same crystal", "shift_eV": {"r²SCAN": 0.33, "HSE06": 0.35, "PBEsol": 0.27}, "agreement_between_methods": "The three methods agree on the sign. They span 0.08 eV, or 25% of their mean size.", "parts_in_r²SCAN_eV": {"initial_state": 0.27, "screening": 0.06}, "alignment_and_images_included_in_r²SCAN_eV": 0.23, "reference_sites_in_r²SCAN": [{"neighbours": "4 Si at 2.01 to 2.02 Å"}]}, {"line": "N 1s", "atom": "N2", "which": "the defect's own N", "neighbours_in_r²SCAN": "3 Si at 1.70 to 1.80 Å", "against": "the line of N_Si(-1) in the same crystal", "shift_eV": {"r²SCAN": 0.79, "HSE06": 0.84, "PBEsol": 0.68}, "agreement_between_methods": "The three methods agree on the sign. They span 0.16 eV, or 21% of their mean size.", "parts_in_r²SCAN_eV": {"initial_state": 0.49, "screening": 0.3}, "alignment_and_images_included_in_r²SCAN_eV": 0.43, "reference_sites_in_r²SCAN": [{"neighbours": "3 Si at 1.83 Å"}]}, {"line": "Si 2p", "atom": "Si3", "which": "the Si whose bonds the defect changes most, or one of several such, which is on or near a site of its own, 1.7 Å from the nearest part of the defect", "neighbours_in_r²SCAN": "1 N at 1.70 Å, 1 C at 1.86 Å and 1 Si at 2.37 Å", "against": "the line of Si in the perfect crystal", "no_value": {"r²SCAN": "With the core hole, the far atoms feel about half of the usual charge or less, by a rough test of ours. So unless a filled defect level is only polarised, the valence band may have given the defect much of an electron, leaving a hole spread over the cell, whose energy this cell can't give."}}], "structure_in_r²SCAN": {"shape": "One C lies on a 4-fold site of Si, with 4 Si at 1.86 to 2.04 Å. One N lies 0.94 Å from a 4-fold site of Si, with 3 Si at 1.70 to 1.80 Å. Those two atoms are 3.07 Å apart.", "largest_force_eV_per_Å": 0.02, "triplet_above_the_closed_shell_at_this_structure_and_k_point_eV": 0.57, "nearest_and_most_shifted_atoms": {"columns": "atom, x, y and z (Å from the defect's middle), and initial-state shift (eV; C 1s, N 1s and Si 2p) from its own site in the perfect crystal, or for one of the defect's own atoms from its reference", "rows": ["C1 -0.646 -0.645 1.234 +0.27", "N2 0.646 0.646 -1.234 +0.49", "Si3 0.552 0.554 0.457 +1.98", "Si4 1.953 -0.423 -1.869 +1.03", "Si5 -0.423 1.953 -1.869 +1.03", "Si6 -1.815 0.569 2.348 +0.94", "Si7 0.570 -1.814 2.348 +0.94", "Si8 -1.754 -1.754 -0.079 +1.01", "Si9 0.744 -1.980 -3.104 +0.11", "Si10 -1.980 0.744 -3.104 +0.11", "Si11 2.127 2.128 1.256 +0.60", "Si12 3.515 0.824 -3.092 +0.16", "Si13 0.825 3.514 -3.092 +0.16", "Si14 -3.284 -0.625 3.775 +0.23", "Si15 -0.624 -3.284 3.775 +0.23", "Si16 -3.241 -3.241 1.076 +0.27", "Si17 -1.773 3.323 -0.328 +0.53"]}, "references": {"C_Si(0)": "One C lies on a 4-fold site of Si, with 4 Si at 2.01 to 2.02 Å.", "N_Si(-1)": "One N lies 0.76 Å from a 4-fold site of Si, with 3 Si at 1.83 Å."}, "primitive_cell_Å": ["0.0000 2.7221 -2.7221", "-2.7221 -2.7221 0.0000", "0.0000 2.7221 2.7221"], "supercell_matrix": [[-3, -6, -3], [-3, 0, 3], [-3, 0, -3]], "nearest_image_Å": 16.3}, "run_times": ["r²SCAN relaxation in VASP, with core levels and a triplet's single point, 2 runs (216 to 217 atoms): 1,553 to 1,950 s each on 16 vCPUs (AMD EPYC).", "r²SCAN relaxation of the perfect cell in VASP, with core levels and Bader charges (216 atoms): 645 s on 16 vCPUs (AMD EPYC).", "r²SCAN relaxation in VASP, with core levels, a triplet's single point and Bader charges (216 atoms): 1,351 s on 16 vCPUs (AMD EPYC).", "r²SCAN single point in VASP, and its Bader charges in critic2 (216 atoms): 600 s on 16 vCPUs (AMD EPYC).", "r²SCAN single points without a core hole and with each, in VASP, from a semilocal warm-up, 4 runs (216 to 217 atoms): 972 to 3,918 s each on 16 vCPUs (AMD EPYC).", "HSE06 single point without a core hole, in VASP, from a semilocal warm-up, 4 runs (216 to 217 atoms): 1,360 to 3,077 s each on 16 vCPUs (AMD EPYC).", "HSE06 single point with a core hole, in VASP, from a semilocal warm-up, 5 runs (216 to 217 atoms): 1,426 to 2,372 s each on 16 vCPUs (AMD EPYC, Intel Xeon).", "PBEsol single points without a core hole and with each, in VASP, from a semilocal warm-up, 4 runs (216 to 217 atoms): 415 to 1,323 s each on 16 vCPUs (AMD EPYC).", "PBEsol single point without a core hole, in VASP, from a semilocal warm-up (216 atoms): 205 s on 16 vCPUs (AMD EPYC)."]}